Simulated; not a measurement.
{"formula": "Cu3PSe2S2", "space_group": "Pmn2_1", "property": "point defect", "of": {"defect": "Ni on Cu's site", "site": ["Cu", "4b", 0.2476, 0.3406, 0.4621]}, "method": {"name": "r²SCAN supercell at one k-point, searched from several starting structures in PBEsol, corrected for its size, and set against HSE06's band edges", "program": "VASP 6.6.1, with our DFT code for the band edges and the permittivity, our DFT code for the search for higher spins, and pydefect 0.10.1 for the correction", "known_error": "Twenty-nine levels of Ti to Cu, nearly all in tetrahedral semiconductors, were 0.2 eV from measured ones on average, but both in gaps of over 3.5 eV were 0.8 too high; formation energies were 0.5 eV off for Schottky and Frenkel pairs, nearly all in halides, and a like calculation of neutral oxygen vacancies was 0.8 eV off."}, "notes": ["Where Ni has a partly filled d or f shell, its levels are less sure, since r²SCAN misplaces such a shell.", "Only the nearest neighbours are listed, so longer bonds may be left out.", "The remaining notes are on the crystal's structure and ground state.", "r²SCAN puts Cu's and Ag's filled d levels too high, so such a compound's gap is typically 0.6 to 1.1 eV too narrow, and can close."], "caution": "Some of these results are doubtful; see the notes after them.", "values": {"host_band_gap_eV": 1.57, "stable_charges": null, "transition_levels": [{"charges": "0/-1", "above_valence_band_eV": 1.2, "below_conduction_band_eV": 0.38}], "formation_energy_with_fermi_level_at_valence_band_top_eV": {"0": 0.71, "-1": 1.9}, "formation_energy_with_fermi_level_in_mid_gap_eV": 0.71, "growth_for_these_energies": {"favours_the_defect": "most", "chemical_potentials_from_elements_at_0_K_eV": {"Ni": -0.76, "Cu": -0.29}, "in_equilibrium_with": ["the phases into which the crystal would decompose, in its place", "solid Cu₃PS₄ from the Materials Project", "solid Cu₃PSe₃S from our own calculations", "solid NiP₂ from the Materials Project", "solid CuNi₂Se₄ from Alexandria", "solid NiPSe₃ from the Materials Project"]}, "unpaired_electrons": {"0": 1, "-1": 0}}, "structure": {"cell": {"a": 7.371, "b": 6.509, "c": 6.238}, "sites": [["Cu", "2a", 0, 0.1721, 0], ["Cu", "4b", 0.2476, 0.3406, 0.4621], ["P", "2a", 0, 0.8188, 0.492], ["Se", "2a", 0, 0.1435, 0.6127], ["Se", "2a", 0, 0.8241, 0.1311], ["S", "4b", 0.2348, 0.6623, 0.6016]], "relaxed_in": "r²SCAN", "starting_structure": "a calculated one from the Materials Project"}, "ground_state": {"method": "r²SCAN", "program": "our DFT code", "energy_above_hull_meV_per_atom": 19, "magnetic_order": "none"}, "notes_on_the_results": {"notes": ["Charges from +3 to −1 were calculated, in a supercell of 64 atoms whose images lie 11.6 Å apart. There, at one mean-value k-point, away from Γ, VASP relaxed 25 defect structures with PBEsol, and then, with r²SCAN, the best at each charge that the defect held. A relaxation stops, often at its first step in the second functional, once it is predicted to gain under 4 meV more in the first or 8 meV in the second, and that gain is counted. One that runs out of steps may have up to 50 meV left. The size correction (after Kumagai and Oba) uses a static permittivity of 11.4 to 11.8 by axis. Of two sites it is on the one that is lowest at a charge of +1, by 0.19 eV in PBEsol. Its other charges were started only there, and on another site its levels may differ.", "Aligned by the mean electrostatic potential, HSE06's valence-band top lies 0.56 eV below r²SCAN's, and its conduction-band bottom 0.20 eV above r²SCAN's, whose gap is 0.81 eV with the supercell's settings. Unless it is said below, a deep level stays put while those edges move, so its depth changes by that edge's shift.", "It isn't clear whether one of its orbitals shifts with a band edge from r²SCAN to HSE06, which leaves its donor level (between 1.14 and 1.57 eV below the conduction-band bottom) unsettled.", "At a charge of +1, with two unpaired electrons and 57% of the atoms' spin on one Ni, it has 2 S at 2.25 Å and 2 Se at 2.35 Å, where Cu had 2 S at 2.26 Å and 2 Se at 2.39 to 2.42 Å. At a charge of 0, with one unpaired electron and 77% of the atoms' spin on one Ni, it has 2 S at 2.23 Å and 2 Se at 2.34 to 2.37 Å, where Cu had 2 S at 2.26 Å and 2 Se at 2.39 to 2.42 Å. At a charge of −1, it has 2 S at 2.15 Å and 2 Se at 2.31 to 2.35 Å, where Cu had 2 S at 2.26 Å and 2 Se at 2.39 to 2.42 Å.", "These energies put the crystal 19 meV per atom above its competing phases of other formulas, which is within the functional's error, so it is taken as level with them, which narrows the chemical potentials' range or fixes them.", "Where a closed shell's last filled and first empty orbitals lay close in energy and were at least partly localised, our DFT code relaxed it in r²SCAN both without spin and as a triplet. For the charge of +1, where they lay 0.12 eV apart, the triplet was then relaxed in VASP too, and there it lies 1.34 eV lower than the closed shell once the spread carriers have moved with the band edges (0.22 eV lower before), and so takes its place. No state with opposed spins and no net moment was sought.", "At a charge of +1 the defect can capture an electron from the conduction-band bottom, which frees 1.14 eV. Its luminescence isn't settled, since its level (+1/0) turns on whether one of its orbitals moves with a band edge, which is in doubt, so these numbers are only for information. The atoms then move, and give 0.07 eV to phonons, so the emission peaks at 1.07 eV. They relax too little within the cell for the phonons' energy to be told from noise, but by a classical estimate the band is 0.14 eV wide at half its height at 300 K. As it came, that energy is 31 meV, for a Huang–Rhys factor of 2.2, which is only for information. The two states' parabolas cross 4.1 eV up, which is the classical barrier to capture without light. Any error in HSE06's gap passes into these energies. This isn't the light of a transition within Ni's own d or f shells, which wasn't calculated. With so little relaxation the barrier can't be told from noise either. In our tests in GaN, this method's emission peaks were 0.15 to 0.9 eV too low.", "This method gives each carrier all of its band edge's move from r²SCAN to HSE06, or none of it, though a carrier may really take a part. Carriers that several atoms near the defect share are given none, which may leave the calculated state too low at a charge of +1. So the energy at a charge of +1 turns on that, and isn't settled. That leaves the list of stable charges and the level (+1/0) unsettled.", "The energy at a charge of +1 turns on whether one of its orbitals shifts with a band edge from r²SCAN to HSE06, so neither that nor its levels are settled. Whether a charge more positive than 0 is stable isn't known, since that turns on an energy that this method can't give.", "These numbers aren't settled, and are only for information. The charges that came out stable are +1, 0 and −1. With the Fermi level at the valence-band top, the formation energy came out at 0.27 eV at a charge of +1. Counted from the valence-band top, the runs put the level (+1/0) at 0.43 eV."]}, "run_times": {"this_property": ["Our DFT code, r²SCAN single point (16 atoms, 36 k-points): 16 s on 4 vCPUs (Intel Xeon Platinum 8488C).", "Our DFT code, HSE06 single point with band energies (16 atoms, 54 k-points, bands at 3 k-points): 4.8 min on 16 vCPUs (Intel Xeon).", "Our DFT code, r²SCAN single point with band energies (16 atoms, 64 k-points, bands at 4 k-points): 5 s on 16 vCPUs (AMD EPYC).", "Our DFT code, r²SCAN DFPT Γ-point phonons, permittivity and Born charges with their ground state (16 atoms, 96 k-points, 504-point k-mesh for the density and further k-points of its own for the field's response): 4.5 min on 16 vCPUs (AMD EPYC).", "pydefect, finite-size charge corrections, 27 runs: 2 to 4 s each on 4 vCPUs, summing to 60 s.", "Our DFT code, r²SCAN relaxation of a supercell's atoms, to compare its spins, 2 runs (64 atoms, 1 k-point): 95 s (2 steps) and 15 min (spin-polarised, 3 steps) on 4 vCPUs (Intel Xeon).", "Its runs, timed or not, include those on the perfect crystal, and any on an element, but not those behind its hull of competing phases."]}}